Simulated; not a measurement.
{"formula": "Y6Bi2As3Te", "space_group": "C2/m", "property": "plasma frequency and Fermi velocity", "method": {"name": "r²SCAN+rVV10", "program": "The DFT code and BoltzTraP2 26.3.1", "known_error": "In our tests on 28 metals, its plasma frequencies missed the measured ones by 13% in the median and were mostly too high, most of all in the magnets Fe and FeSn, at 1.7 and 2.6 times the measured."}, "notes": ["BoltzTraP2 interpolated the bands from 1411 irreducible k-points. The sums over the Fermi surface are at 300 K, without spin–orbit coupling. The plasma frequency is Drude's, unscreened. All electrons are taken to have one mean free path λ, which isn't calculated. Correlations that make electrons heavier are left out."], "values": {"plasma_frequency_eV": 2.99, "rms_fermi_velocity_1e5_m_per_s": 6.82, "resistivity_times_mean_free_path_1e-16_ohm_m2": 38.1, "lowest_plasma_frequency_eV": 2.72, "highest_plasma_frequency_eV": 3.19, "resistivity_times_mean_free_path_along_best_axis_1e-16_ohm_m2": 33.6, "resistivity_times_mean_free_path_along_worst_axis_1e-16_ohm_m2": 46.3}, "structure": {"cell": {"a": 18.622, "b": 4.232, "c": 8.561, "beta": 104.1}, "sites": [["Y", "4i", 0.1619, 0, 0.0956], ["Y", "4i", 0.1728, 0, 0.5716], ["Y", "4i", 0.495, 0, 0.7663], ["Bi", "4i", 0.334, 0, 0.1681], ["As", "2a", 0, 0, 0], ["As", "4i", 0.3344, 0, 0.666], ["Te", "2c", 0, 0, 0.5]], "relaxed_in": "r²SCAN+rVV10", "starting_structure": "a calculated one from the Alexandria database"}, "ground_state": {"method": "r²SCAN+rVV10", "program": "dft", "energy_above_hull_meV_per_atom": 20, "magnetic_order": "none"}, "notes_on_the_results": {"notes": ["The plasma frequency is 3.19 eV along b, 3.05 at 25° from the normal to the ab plane and 2.72 at 3° from [10−1], with a root mean square of 2.99. On their own k-mesh, these sums have 0.20 states per eV and atom at the Fermi level.", "The resistivity times λ is 33.6 × 10⁻¹⁶ Ω m² along b, 36.7 at 17° from the normal to the ab plane and 46.3 at 17° from a, with a harmonic mean of 38.1."]}, "run_times": {"this_property": ["r²SCAN+rVV10 single point with band energies, 7 runs (12 atoms, 135 k-points): from 14 s (bands at 69 k-points) to 63 s (bands at 1,411 k-points) on 16 vCPUs (AMD EPYC), summing to 3.2 min.", "BoltzTraP2, band interpolation and Boltzmann transport, 4 runs (12 atoms, 5 bands): from 3 s (69 irreducible k-points) to 11 s (1,411 irreducible k-points) on 4 vCPUs (AMD EPYC), summing to 26 s.", "Together these used 53 vCPU-minutes."]}}